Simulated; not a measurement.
{"what": "The passage of one Re atom through monolayer 1H-MoS₂ with a 21.8° tilt boundary of pentagons and heptagons, with Mo–Mo bonds.", "series": ["Metals through monolayer 1H-MoS₂ with a 21.8° tilt boundary of pentagons and heptagons, with Mo–Mo bonds (the metal changes)", "Re through openings in monolayer 1H-MoS₂ (the opening changes)"], "method": "Plane-wave PAW DFT in our DFT code, with a smooth cutoff about 450 eV, Gaussian smearing of 0.01 eV, a dipole correction and a search for lower electronic states at each minimum and top. Structures, and every value that names no other method, are from r²SCAN+rVV10 on Γ alone, at its own lattice constant. The values of HSE06+rVV10, rev-vdW-DF2, RPBE are single points at those structures, and not their own minima or saddles. HSE06's rVV10 has our DFT code's own fitted damping. RPBE has no dispersion. Each value under energies includes the change that r²SCAN+rVV10 gave on a Γ-centred 3×3 k-mesh. The periodic cell is neutral, with one guest, and the sheet free-standing, with no substrate, metal film or field. Energies are static, with no zero-point or thermal terms, and with collinear spin and no spin–orbit coupling.", "search": "The learned potential PET-MAD-S 1.6 proposed the structures: it dropped the atom on up to ten spots of each face (or of one, where they're alike) and put it at 16 random places in the sheet, all within 2.6 Å of the defect's middle, and relaxed 15 ways through, of which 1 had its minima relaxed in DFT. The minima and tops given here were then relaxed in r²SCAN+rVV10, with every atom free and the cell fixed, the tops by a climbing elastic band. The atom was also dropped into the widest channel in r²SCAN+rVV10 itself. The path is the lowest over all those hops, which may be joined through copies by symmetry. Hops that looked far lower than the highest weren't climbed. No path was tried on which the atom stays behind in place of one of the sheet's, so a lower route may exist.", "lab_check": "The barriers are unchecked, as we found no measured one for a metal's passage through a known opening. Against related measurements, mostly on supported sheets or bulk crystals, r²SCAN+rVV10 missed two of our marks. Taking a top under the free atom's energy plus 0.3 eV as passable, it gave 4 of 5 reported outcomes (3 of them inferred with DFT's help), but not the only one that was blocked, Au at bilayer silica. For K on graphene it gave a binding 46% (0.46 eV) stronger, and a height just over 7% lower, than those on graphite, against marks of 25% and 7%. It met our marks on 6 bond lengths in graphene's holes (1.2% off on average; 4 are EXAFS fits of N-doped carbon powders) and on adatoms' sites and magnetism (5 of 6 right, but not Co's site).", "known_errors": "The search can miss a lower path or minimum. A second one, with other random starts and twice the effort, moved 5 of 58 random cases' barriers by over 0.1 eV: one down by 0.4 eV (53%), and four up by 8 to 14%. Another learned potential led DFT to a barrier over 0.1 eV lower in 2 of 27 (by 4 to 5%), and to such a deeper minimum in 1 of 28 (by 7% of its binding). Cells about twice as large moved 10 barriers by 0.05 eV on average (1.5% of their mean, but 45% of the smallest), and their binding energies by up to 7%, though the cases that depend most on the k-mesh weren't among them. In 4 cases VASP, on the same structures, differed by up to 0.02 eV in the barrier (at most 8%) and up to 0.13 eV in the binding energy (29% of that one).", "definitions": "A minimum counts if the guest has pulled none of the sheet's atoms from its place and lies within 3.4 Å of the defect's axis, or else only where no other was found. A landing is the lowest such one that an atom dropped from that side relaxed into, which can lie within the sheet, or at which the proposed paths stopped at over 2.1 Å from the middle on that side, if the way from there has the same top. A barrier is the path's top over that landing, so it leaves out the energy to get away again afterwards. The binding energy is the free atom's and the empty sheet's, less that of the deepest minimum that counts, which needn't lie on the path. A height is over the sheet's middle plane, as that lies about the atom. The solid metal is hcp Re.", "doubts": ["Some of these results are doubtful; see the notes after them."], "empty_sheet": {"cell": "Mo40S80", "unstrained_lattice_constant_A": 3.172, "faces_are_alike": true, "widest_straight_channel_radius_to_the_nuclei_A": 2.07, "cell_moment_muB": {"r²SCAN+rVV10": 0.0, "HSE06+rVV10": 0.0, "rev-vdW-DF2": 0.0, "RPBE": 0.0}, "highest_filled_and_lowest_empty_level_from_the_upper_vacuum_eV": {"r²SCAN+rVV10": [-5.43, -5.31], "HSE06+rVV10": [-5.77, -5.17]}, "about": "The cell holds two opposed boundaries, 10.5 Å apart, and its sides were relaxed before the guest came. The second has the other element's like bonds, and the levels can be its."}, "free_atom_moment_muB": {"r²SCAN+rVV10": 5.0, "HSE06+rVV10": 5.0, "rev-vdW-DF2": 5.0, "RPBE": 5.0}, "outcome": "In r²SCAN+rVV10 the opening holds the atom 4.5 eV more tightly than the perfect sheet does, so getting away costs more than passing.", "energies": {"barrier_from_above_eV": {"r²SCAN+rVV10": 0.75, "HSE06+rVV10": 0.53, "rev-vdW-DF2": 0.73, "RPBE": 0.76}, "binding_energy_eV": {"r²SCAN+rVV10": 6.16, "HSE06+rVV10": 6.25, "rev-vdW-DF2": 6.28, "RPBE": 5.08}, "top_over_the_free_atom_eV": {"r²SCAN+rVV10": -5.42, "HSE06+rVV10": -5.72, "rev-vdW-DF2": -5.55, "RPBE": -4.32}, "deepest_minimum_over_the_solid_metal_eV": {"r²SCAN+rVV10": 1.8}, "top_over_the_solid_metal_eV": {"r²SCAN+rVV10": 2.54}, "deepest_minimum_over_an_adatom_on_the_perfect_sheet_eV": {"r²SCAN+rVV10": -4.47, "HSE06+rVV10": -4.93, "rev-vdW-DF2": -4.42, "RPBE": -4.11}, "top_over_an_adatom_on_the_perfect_sheet_eV": {"r²SCAN+rVV10": -3.73, "HSE06+rVV10": -4.4, "rev-vdW-DF2": -3.69, "RPBE": -3.34}}, "agreement": {"barrier_from_above": "The 4 functionals span 0.23 eV (31% of r²SCAN+rVV10's value), and agree on the sign.", "binding_energy": "The 4 functionals span 1.20 eV (19% of r²SCAN+rVV10's value), and agree on the sign.", "top_over_the_free_atom": "The 4 functionals span 1.40 eV (26% of r²SCAN+rVV10's value), and agree on the sign."}, "rates": {"about": "log₁₀ of the passages a second of an atom at the upper landing, by Arrhenius's law with an assumed, and not calculated, attempt frequency of 10¹³ per second. It leaves out getting away on the far side, and the atom's leaving by easier ways.", "at_100_C": {"r²SCAN+rVV10": 2.9, "HSE06+rVV10": 5.8, "rev-vdW-DF2": 3.1, "RPBE": 2.7, "spread_in_decades": 3.1}, "at_400_C": {"r²SCAN+rVV10": 7.4, "HSE06+rVV10": 9.0, "rev-vdW-DF2": 7.5, "RPBE": 7.3, "spread_in_decades": 1.7}}, "landing_from_above": {"height_A": 1.23, "nearest_neighbours_A": {"S": [2.39, 2.39, 2.39], "Mo": [2.42, 2.42, 2.81, 2.81]}, "guest_hirshfeld_moment_muB": 0.19, "guest_bader_charge_e": 0.32, "largest_move_of_a_sheet_atom_A": 0.24, "cell_moment_muB": {"r²SCAN+rVV10": 1.0, "HSE06+rVV10": 1.0, "rev-vdW-DF2": 1.0, "RPBE": 1.0}, "highest_filled_and_lowest_empty_level_from_the_upper_vacuum_eV": {"r²SCAN+rVV10": [-5.41, -5.18], "HSE06+rVV10": [-5.74, -5.05]}}, "top_of_the_path": {"height_A": 0.12, "nearest_neighbours_A": {"S": [2.43, 2.45, 2.47, 2.48, 2.69, 2.74], "Mo": [2.55, 2.56, 2.57, 2.58]}, "guest_hirshfeld_moment_muB": 0.05, "guest_bader_charge_e": 0.72, "largest_move_of_a_sheet_atom_A": 0.4, "cell_moment_muB": {"r²SCAN+rVV10": 1.0, "HSE06+rVV10": 1.0, "rev-vdW-DF2": 1.0, "RPBE": 1.0}, "highest_filled_and_lowest_empty_level_from_the_upper_vacuum_eV": {"r²SCAN+rVV10": [-5.38, -5.33], "HSE06+rVV10": [-5.7, -5.24]}, "energy_of_bending_the_sheet_alone_eV": 3.13}, "path": {"about": "From above to below, in r²SCAN+rVV10, without the finer mesh. Energies count from the landing from above, and the images' include the smearing's entropy.", "steps": [{"minimum_eV": 0.0, "height_A": 1.23, "nearest_neighbours_A": {"S": [2.39, 2.39, 2.39], "Mo": [2.42, 2.42, 2.81, 2.81]}}, {"hop": "climbed", "top_eV": 0.72, "images_height_A": [1.23, 0.51, -0.03, 0.12, 0.0], "images_eV": [0.0, 0.29, 0.71, 0.72, 0.65], "images_cell_moment_muB": [1.0, 1.0, 1.0, 1.0, 1.0]}, {"minimum_eV": 0.65, "height_A": 0.0, "nearest_neighbours_A": {"S": [2.44, 2.44, 2.54, 2.54, 2.55, 2.55], "Mo": [2.57, 2.57, 2.58, 2.58]}}, {"hop": "a copy of another by symmetry", "top_eV": 0.72, "images_height_A": [-0.0, -0.12, 0.03, -0.51, -1.23], "images_eV": [0.65, 0.72, 0.71, 0.29, 0.0], "images_cell_moment_muB": [1.0, 1.0, 1.0, 1.0, 1.0]}, {"minimum_eV": 0.0, "height_A": -1.23, "nearest_neighbours_A": {"S": [2.39, 2.39, 2.39], "Mo": [2.42, 2.42, 2.81, 2.81]}}], "crosses_this_far_from_the_axis_A": 0.0}, "structures": {"about": "Cartesian positions in Å, from r²SCAN+rVV10, of the guest and of 24 of the sheet's atoms about its way.", "cell": [[16.932, 0.0, 0.0], [0.0, 20.971, 0.0], [0.0, 0.0, 17.0]], "empty": ["Mo 1.95 1.17 0.00", "S 0.56 2.29 1.57", "S 0.56 2.29 -1.57", "S -2.35 -3.32 1.53", "S -2.35 -3.32 -1.53", "Mo -1.20 -1.83 0.00", "S -4.81 1.44 1.61", "S -4.81 1.44 -1.61", "Mo -1.20 1.83 0.00", "S -2.35 3.32 1.53", "S -2.35 3.32 -1.53", "Mo -3.78 0.00 0.00", "S -1.87 0.00 1.51", "S -1.87 0.00 -1.51", "Mo 1.17 4.10 0.00", "S 3.65 1.44 1.61", "S 3.65 1.44 -1.61", "Mo 1.17 -4.10 0.00", "Mo 1.95 -1.17 0.00", "S 0.56 -2.29 1.58", "S 0.56 -2.29 -1.57", "S 3.65 -1.44 1.61", "S 3.65 -1.44 -1.61", "Mo 4.69 0.00 0.00"], "landing_from_above": ["Re 0.35 0.00 1.34", "Mo 1.98 1.27 0.08", "S 0.48 2.35 1.76", "S 0.51 2.33 -1.47", "S -2.45 -3.42 1.62", "S -2.37 -3.33 -1.51", "Mo -1.31 -1.93 0.15", "S -4.88 1.46 1.62", "S -4.81 1.44 -1.60", "Mo -1.31 1.93 0.15", "S -2.45 3.42 1.62", "S -2.37 3.33 -1.51", "Mo -3.83 0.00 0.04", "S -2.01 0.00 1.70", "S -1.86 0.00 -1.34", "Mo 1.19 4.11 0.04", "S 3.71 1.50 1.64", "S 3.65 1.43 -1.61", "Mo 1.19 -4.11 0.04", "Mo 1.98 -1.27 0.08", "S 0.48 -2.35 1.76", "S 0.51 -2.33 -1.46", "S 3.71 -1.50 1.64", "S 3.65 -1.43 -1.61", "Mo 4.67 0.00 0.02"], "top_of_the_path": ["Re 0.00 0.01 0.15", "Mo 2.25 1.21 -0.01", "S 0.48 1.98 1.56", "S 0.48 2.13 -1.45", "S -2.49 -3.46 1.64", "S -2.47 -3.46 -1.62", "Mo -1.50 -2.08 0.02", "S -4.90 1.45 1.59", "S -4.85 1.45 -1.62", "Mo -1.51 2.09 0.03", "S -2.50 3.46 1.65", "S -2.47 3.46 -1.61", "Mo -3.87 0.00 0.00", "S -1.99 0.01 1.56", "S -1.84 0.00 -1.44", "Mo 1.17 4.00 0.02", "S 3.85 1.45 1.64", "S 3.81 1.46 -1.69", "Mo 1.16 -4.00 0.01", "Mo 2.24 -1.21 -0.02", "S 0.48 -1.97 1.54", "S 0.48 -2.15 -1.46", "S 3.85 -1.45 1.63", "S 3.81 -1.46 -1.70", "Mo 4.84 0.00 -0.04"]}, "notes_on_the_results": {"doubts": ["The program couldn't confirm that the top is a first-order saddle."]}, "run_times": ["relaxation with r²SCAN+rVV10 in our DFT code (3 atoms): 6 s on 8 vCPUs (AMD EPYC).", "starting structures, relaxed by the learned potential PET-MAD-S 1.6 (120 atoms): 82 s on 4 vCPUs (AMD EPYC).", "relaxation with r²SCAN+rVV10 in our DFT code (120 atoms): 46 s on 16 vCPUs (AMD EPYC).", "r²SCAN+rVV10 relaxations in our DFT code, with searches for lower electronic states, 7 runs (120 to 121 atoms): 256 to 3,974 s each on 16 vCPUs (AMD EPYC, AMD EPYC 9755).", "a search for resting places and paths, by the learned potential PET-MAD-S 1.6 (121 atoms): 1,454 s on 8 vCPUs (AMD EPYC).", "r²SCAN+rVV10 climbing elastic band in our DFT code, with a search for lower electronic states at its top (121 atoms): 11,602 s on 16 vCPUs (Intel Xeon).", "single points in our DFT code, with searches for lower electronic states, by r²SCAN+rVV10, rev-vdW-DF2, RPBE, 4 runs (1 to 121 atoms): 41 to 1,739 s each on 16 vCPUs (AMD EPYC).", "HSE06+rVV10 single point in our DFT code, started from r²SCAN+rVV10's, with searches for lower electronic states, 2 runs (121 atoms): 134 to 163 s each on one H100.", "single points in our DFT code, with searches for lower electronic states, by r²SCAN+rVV10 (120 atoms): 2,101 s on 16 vCPUs (AMD EPYC).", "HSE06+rVV10 single point in our DFT code, started from r²SCAN+rVV10's, with searches for lower electronic states, 2 runs (1 to 120 atoms): 19 to 126 s each on one H200.", "r²SCAN+rVV10 relaxation of the solid metal in our DFT code (2 atoms): 11 s on 8 vCPUs (AMD EPYC)."]}